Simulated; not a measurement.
{"formula": "GaBr3", "space_group": "P2_1/c", "property": "relaxed structure and ground state", "method": {"name": "r²SCAN", "program": "VASP 6.6.1", "in_general": "The crystal is relaxed with density functional theory in VASP, a plane-wave PAW code, using r²SCAN, a meta-GGA functional, with spin. DFT starts from a learned potential's guess (PET-MAD or PET-OMat) where that lies near the starting structure, and from the starting structure too where the guess goes far. A few collinear magnetic orders are tried wherever a moment survives, and the relaxation keeps the starting symmetry unless such an order lowers it. All this is at 0 K, for perfectly ordered crystals, without zero-point energy, spin–orbit coupling, a Hubbard U or long-range dispersion forces. VASP gives the energies, forces and stresses, and our own optimiser moves the atoms and the cell, with the stress corrected for the finite cutoff."}, "values": {"volume_Å3_per_atom": 34.89, "density_g_per_cm3": 3.68, "formation_energy_eV_per_atom": -0.939, "cohesive_energy_eV_per_atom": 2.64, "band_gap_eV": 3.83, "least_direct_gap_eV": 3.84, "magnetic_order": "none"}, "structure": {"cell": {"a": 9.031, "b": 5.78, "c": 11.236, "beta": 107.86}, "sites": [["Ga", "4e", 0.1977, 0.0028, 0.0482], ["Br", "4e", 0.001, 0.7192, 0.3877], ["Br", "4e", 0.3232, 0.2547, 0.4527], ["Br", "4e", 0.3272, 0.7355, 0.7064]], "relaxed_in": "r²SCAN", "starting_structure": "a measured one from the Crystallography Open Database", "before_relaxation": {"space_group": "P2_1/c", "cell": {"a": 8.874, "b": 5.637, "c": 11.006, "beta": 107.81}, "sites": [["Ga", "4e", 0.2005, 0.0022, 0.0496], ["Br", "4e", 0.0014, 0.7233, 0.385], ["Br", "4e", 0.3276, 0.2485, 0.4531], ["Br", "4e", 0.3297, 0.7439, 0.7096]]}}, "measured": ["Measured at an unlisted temperature: a = 8.874 Å, b = 5.637 Å, c = 11.006 Å and β = 107.81° (Zeitschrift für Kristallographie 219, 88, 2004; COD 8103998). The relaxed volume is 6.5% larger. In the measured cell, the relaxed fractional coordinates put every atom within 0.06 Å of its measured place."], "notes_on_the_results": {"notes": ["Relaxed GaBr₃: space group P2_1/c, 16 atoms in the primitive cell, 34.89 Å³ per atom, 3.68 g/cm³", "Neighbours: Ga has 4 Br (2 at 2.27 and 2 at 2.47 Å) [GaBr₄ tetrahedron, angles 93 to 122°]. Br1 has 2 Ga at 2.47 Å (87° apart). Br2 has 1 Ga at 2.27 Å. Br3 has 1 Ga at 2.27 Å. The shortest Ga–Ga distance is 3.40 Å.", "The strongest bonds, judged by their lengths, form separate Ga₂Br₆ groups, and the shortest contact between those is Br–Br at 3.97 Å.", "Formation energy: −0.939 eV per atom, from α-Ga (space group Cmce) and solid Br₂ (space group Cmce).", "Cohesive energy: 2.64 eV per atom, from free atoms. The elements' own are Ga 2.84, Br 1.32. These all leave out spin–orbit coupling, which usually lowers a free atom's energy more than a bound one's, and so would probably lower the crystal's cohesive energy by up to about 0.13 eV per atom.", "Magnetism: no moments survive from a start with parallel spins.", "Band gap (r²SCAN): 3.83 eV, indirect, from a point near k = (0.4, 0.42, 0.17) to Γ. The least direct gap is 3.84 eV, at Γ. Here k is in the reciprocal axes of the conventional cell."]}, "run_times": {"this_calculation": ["VASP, r²SCAN single point (16 atoms, 12 k-points, spin-polarised, light settings): 8.8 min on 4 vCPUs (AMD EPYC).", "The learned potential PET-OMat, finite-difference Hessian to precondition DFT's relaxation, 2 runs (16 atoms): 9 to 12 s each on 4 vCPUs (AMD EPYC).", "VASP, r²SCAN relaxation, 2 runs (16 atoms): 6.1 min (36 k-points, 3 steps) and 7.9 min (12 k-points, 5 steps) on 16 vCPUs (AMD EPYC).", "VASP, r²SCAN single point with band energies (16 atoms, 24 k-points, bands at 90 k-points): 12 min on 16 vCPUs (AMD EPYC).", "Together these used 7.6 vCPU-hours."]}}